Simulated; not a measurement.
{"formula": "MgFeRh2C", "space_group": "P4/mmm", "property": "electric field gradients and quadrupole couplings", "method": {"name": "r²SCAN", "program": "dft", "known_error": "In our tests on 74 crystals, none a known magnet or with a U, 83 quadrupole couplings lay typically 10% from the measured ones, but small ones can be far off, and in four salts with nearly degenerate d orbitals Fe's Mössbauer splittings were mostly 1.6 to 3 times too large."}, "notes": ["The gradients are for atoms at rest. Vzz is the tensor's principal value of largest size. A coupling is the size of eQVzz/h, for the isotope's tabulated quadrupole moment Q (Stone, IAEA, INDC(NDS)-0833, 2021).", "The gradients are those of the magnetic state, whose order, uneven filling of the orbitals or slight distortion can give a site a gradient or an asymmetry that the structure's symmetry forbids. Where it makes a site's atoms differ, the largest is given. An NQR line leaves out the hyperfine field of that order, which would split it.", "The remaining notes are on the crystal's structure and ground state.", "r²SCAN puts the magnetic metals Cr, Fe and Co too low in energy beside many of their compounds, so one that has been made can seem unstable, most of all where that element is among its competing phases.", "r²SCAN can give a metal moments that are too large, or that the real one lacks, and can choose the wrong order."], "caution": "Some of these results are doubtful; see the notes after them.", "values": {"sites": {"Mg": {"Vzz_1e21_V_per_m2": -0.72, "asymmetry": 0.0, "Vzz_axis": "along c", "isotope": "25Mg", "quadrupole_coupling_size_MHz": 3.45, "highest_NQR_line_MHz": 1.04}, "Fe": {"Vzz_1e21_V_per_m2": -11.4, "asymmetry": 0.0}, "Rh": {"Vzz_1e21_V_per_m2": 2.66, "asymmetry": 0.67}, "C": {"Vzz_1e21_V_per_m2": -0.7, "asymmetry": 0.0}}}, "structure": {"cell": {"a": 4.067, "c": 3.847}, "sites": [["Mg", "1a", 0, 0, 0], ["Fe", "1c", 0.5, 0.5, 0], ["Rh", "2e", 0, 0.5, 0.5], ["C", "1d", 0.5, 0.5, 0.5]], "relaxed_in": "r²SCAN", "starting_structure": "a calculated one from the Alexandria database"}, "ground_state": {"method": "r²SCAN", "program": "dft", "energy_above_hull_meV_per_atom": 147, "magnetic_order": "antiferromagnetic"}, "notes_on_the_results": {"notes": ["At Fe, Rh and C, a coarser mesh of k-points may change the gradient by up to a quarter, or by 0.04 × 10²¹ V/m² where it is small."]}, "run_times": {"this_property": ["r²SCAN single point with electric field gradients, 2 runs (10 atoms, spin-polarised): 49 s (1,408 k-points) and 80 s (2,940 k-points) on 16 vCPUs (AMD EPYC)."]}}